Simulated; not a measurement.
{"fragment": "CH3CH2CH2CH2", "formula": "C4H9", "face": "NiSi(111)", "about": "Part of a network of reactions for the thermal atomic layer deposition of NiSi on itself. The slab was cut from the crystal at rev-vdW-DF2's lattice (a = 5.156, b = 3.364, c = 5.600 Å), and is 8.2 Å thick, with its lowest 57% of atoms held and Ni and Si outermost. In rev-vdW-DF2 it had the lowest surface energy, by only 1 to 3%, of 39 endings of 9 low-index faces that aren't polar, each in its smallest cell, at chemical potentials midway between those of the film's equilibria with its two neighbouring solids. In rev-vdW-DF2's tests of this slab with Cl, CO and an adatom, a finer k-mesh than the energies' moved an energy of adsorption by up to 0.01 eV (0.8%), a wider cell (where the site was the same) by 0.009 eV (0.7%), and more held layers by 0.03 eV (2.3%), where the percentages are of those energies' mean size.", "method": "Plane-wave PAW DFT. rev-vdW-DF2 made the structures and vibrations, from starts that learned potentials proposed, and r²SCAN+rVV10, optB88-vdW and RPBE are single points on those structures. optB88-vdW is close kin to rev-vdW-DF2, so their agreement shows little, and RPBE has no dispersion, so it binds large fragments too weakly. A star marks what is adsorbed. Each fragment is alone in its cell on a clean face, where a film that grows is crowded and rough. Energies are electronic, with no zero-point energy unless they say so. The slab is Ni42Si48, with its lowest 51 atoms held, in a cell of 1.16 nm² by 27.5 Å, with a dipole correction. Its k-mesh is 2×2 shifted for structures and 3×3 shifted for energies, which are extrapolated from a Gaussian smearing of 0.2 eV. Each energy had a search for lower electronic states. rev-vdW-DF2's also tested for a magnet, and the other methods have spin only where it found one. Free molecules and solids were relaxed in rev-vdW-DF2 too, in cells and meshes of their own, and each method has one cutoff for them and the slab. Atoms count as bonded within 1.22 times the sum of their covalent radii plus 0.1 Å, and hollows of different stacking aren't told apart. Wavenumbers are with the slab held still, so by the reduced mass the stretch of a bond to one of its atoms is too low, by up to about half where that atom is much the lighter.", "search": "The learned potential PET-MAD relaxed 56 starts, which were made by docking it at random sites. It then tried 32 changes to the lowest. Another learned potential relaxed 96 more starts. DFT relaxed 5 of the proposed structures.", "known_errors": ["Against 9 binding energies of H, O and small molecules on Ru, Rh and Ir, derived from measurements, the mean absolute error was 0.33 eV (29% of the mean size) in rev-vdW-DF2, 0.49 (43%) in r²SCAN+rVV10, 0.33 (29%) in optB88-vdW and 0.29 (25%) in RPBE. In rev-vdW-DF2, all of them were too strong. RPBE's error is mostly that of NH₃ and two alkanes, which it binds too weakly or not at all. In rev-vdW-DF2, 7 differences between them of over 0.2 eV (0.61 on average) were 25% off, and 100% had the right sign. So rev-vdW-DF2 missed our pass mark (0.2 eV and 25%, with differences under 50% off and 85% right in sign). Trends between faces are barely tested. No measured case had a halogen, a precursor or a large ligand, or was on Mo or a compound.", "A random 75 early fragments were searched again, about three times as hard and from another seed. In rev-vdW-DF2 that found a state over 0.1 eV lower (3% of a mean formation energy) in 6 of them, by at most 0.8 eV. The larger ones among them had had about 50 to 65 starts on PET-MAD, where later ones have 112."], "formation_energy_eV": {"reaction": "4 CH4(g) → CH3CH2CH2CH2* + 3.5 H2(g)", "rev-vdW-DF2": 1.28, "r²SCAN+rVV10": 1.43, "optB88-vdW": 1.22, "RPBE": 2.48, "range": "1.26 eV, 79% of their mean size (0.21 eV without RPBE)", "signs": "agree"}, "in_rev-vdW-DF2": {"bonded": "C to 1 Si", "bonds_to_the_slab_Å": {"C1–Si(s)": [1.91]}, "own_bonds_Å": {"C1–C4": 1.53, "C4–C7": 1.53, "C7–C10": 1.52}, "bader_charge_e": -0.61, "bader_charges_e": {"C1": -0.65, "C4": 0.05, "C7": 0.04, "C10": 0.03}, "work_function_eV": {"clean": 4.92, "with_it": 4.53}, "largest_move_of_a_slab_atom_Å": 0.13, "poses_and_their_eV_above_it_on_the_structures_mesh": [["C to 1 Si", 0.0], ["C to 1 Si", 0.02]], "structure_Å": "C1 0.00 0.00 1.95; H2 -0.30 1.05 2.11; H3 -0.87 -0.63 2.20; C4 1.20 -0.37 2.82; H5 2.12 0.11 2.43; H6 1.06 0.04 3.84; C7 1.42 -1.88 2.93; H8 0.62 -2.34 3.53; H9 1.31 -2.33 1.91; C10 2.80 -2.27 3.47; H11 2.96 -1.85 4.47; H12 3.59 -1.89 2.81; H13 2.91 -3.36 3.53; Si(s) 0.36 -0.12 0.07"}, "run_times": ["a search for a fragment's poses with the learned potential PET-MAD (103 atoms): 240 s on 16 vCPUs (AMD EPYC).", "relaxations with a learned potential, and not DFT (103 atoms): 24 s on one shared H100.", "rev-vdW-DF2 relaxation of a slab, 6 runs (90 to 103 atoms): 40 to 349 s each on 16 vCPUs (AMD EPYC).", "rev-vdW-DF2 single point on a slab, with a search for lower electronic states, 3 runs (90 to 103 atoms): 25 to 620 s each on 16 vCPUs (AMD EPYC, Intel Xeon).", "r²SCAN+rVV10 single point on a slab, with a search for lower electronic states, 2 runs (90 to 103 atoms): 171 to 253 s each on 16 vCPUs (AMD EPYC).", "optB88-vdW single point on a slab, with a search for lower electronic states, 2 runs (90 to 103 atoms): 38 to 103 s each on 16 vCPUs (AMD EPYC).", "RPBE single point on a slab, with a search for lower electronic states, 2 runs (90 to 103 atoms): 40 to 90 s each on 16 vCPUs (AMD EPYC).", "rev-vdW-DF2 force constants of an adsorbate by finite differences in the DFT code, 3 runs (103 atoms): 564 to 850 s each on 16 vCPUs (AMD EPYC)."]}